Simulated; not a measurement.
{"formula": "CrAsO4", "space_group": "Cmcm", "property": "magnetic ground state among collinear orders", "method": {"name": "r²SCAN+U (U = 1 eV on Cr)", "program": "dft", "known_error": "On oxides and halides with a U in our tests, it told rightly whether a magnet has a net moment or is an antiferromagnet in 158 of 184, missed measured ordered moments by 0.3 μB on average, and gave an order to 10 of 11 that really have none. Its competing phases and elements may have used any of our builds. Put on one zero, their energies agreed within 0.13 meV per atom in nine of ten, but about one magnetic run in fifty ended in another state."}, "notes": ["The moments are spins alone, and a site's is that within a sphere whose radius is about 0.4 of its atom's shortest bond.", "In our tests on oxides, the gap in r²SCAN with a U missed measured ones by 0.5 eV on average, and was about as often too wide as too narrow."], "caution": "Some of these results are doubtful; see the notes after them.", "values": {"magnetic_order": "antiferromagnetic", "kind_of_order_is_decided_in_this_method": true, "net_moment_μB_per_formula_unit": 0.0, "site_moments_μB": {"Cr": [2.41, -2.41]}, "list_of_orders": [{"order": "the ground state's order (spins opposed in all of the Cr–Cr pairs at 3.09 Å and half at 4.84 Å)", "energy_meV_per_magnetic_atom": -5.6}, {"order": "spins opposed in all of the Cr–Cr pairs at 3.09 Å and none at 4.84 Å", "energy_meV_per_magnetic_atom": -4.9}, {"order": "spins opposed in half of the Cr–Cr pairs at 3.09 Å and half at 4.84 Å", "energy_meV_per_magnetic_atom": -4.5}, {"order": "spins opposed in none of the Cr–Cr pairs at 3.09 Å and all at 4.84 Å", "energy_meV_per_magnetic_atom": -4.5}, {"order": "parallel spins", "energy_meV_per_magnetic_atom": 0}]}, "structure": {"cell": {"a": 5.389, "b": 8.073, "c": 6.136}, "sites": [["Cr", "4a", 0, 0, 0], ["As", "4c", 0, 0.3481, 0.25], ["O", "8f", 0, 0.24, 0.0204], ["O", "8g", 0.2451, 0.9794, 0.25]], "relaxed_in": "r²SCAN+U (U = 1 eV on Cr)", "starting_structure": "a calculated one from the Alexandria database"}, "ground_state": {"method": "r²SCAN+U", "program": "dft", "energy_above_hull_meV_per_atom": 21}, "notes_on_the_results": {"notes": ["By their coarse meshes of k-points, the list's energies can be several meV off.", "The crystal lies 21 meV per atom above another structure of this formula, one from our own calculations in space group Pbcn.", "Spins are opposed in all of the Cr–Cr pairs at 3.07 Å. The spins form alternating (112) layers, 2.5 Å apart.", "This is the lowest state found from ten collinear starts. The list's distances and energies, per Cr, are from rougher runs with fewer k-points, on the structure relaxed from parallel spins. With the two compared states relaxed and with the full k-points, this state lies 6.7 meV per Cr below parallel spins. The list leaves out further states, from −4.0 up."]}}